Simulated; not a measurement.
{"formula": "V14WFe", "space_group": "Cmmm", "property": "magnetic ground state among collinear orders", "method": {"name": "r²SCAN", "program": "dft", "known_error": "On metals of V to Ni other than oxides and halides in our tests, it told rightly whether a magnet has a net moment or is an antiferromagnet in 82 of 96, made strong magnets' net moments 14% too large on average, and gave moments to 13 of 22 that have no magnetic order. Its competing phases and elements may have used any of our builds. Put on one zero, their energies agreed within 0.13 meV per atom in nine of ten, but about one magnetic run in fifty ended in another state."}, "notes": ["The moments are spins alone, and a site's is that within a sphere whose radius is about 0.4 of its atom's shortest bond.", "A label such as V2 counts that element's sites, in the structure's order.", "The values with spin–orbit coupling rest on a further run, with no atom moved and the spins started along c. All the others leave it out.", "Moments that are too large can reverse the polarisation's sign, as they do in iron.", "r²SCAN puts the magnetic metals Cr, Fe and Co too low in energy beside many of their compounds, so one that has been made can seem unstable, most of all where that element is among its competing phases.", "In our tests r²SCAN made most magnetic metals' net moments too large, a few by over half. A weak moment can be several times too large, and even a large one may not be real."], "caution": "Some of these results are doubtful; see the notes after them.", "values": {"magnetic_order": "ferrimagnetic", "kind_of_order_is_decided_in_this_method": true, "net_moment_μB_per_formula_unit": 2.06, "magnetisation_T": 0.11, "site_moments_μB": {"V2": 0.54, "V3": -0.15, "V4": 0.68, "V5": 0.05, "V6": 0.36, "W": -0.15, "Fe": -1.76}, "spin_polarisation_at_fermi_level_percent": -7, "with_spin_orbit": {"sizes_of_spin_moments_μB": {"V": {"from": 0.01, "to": 0.68}, "W": 0.15, "Fe": 1.77}, "net_spin_moment_μB_per_formula_unit": 2.78}, "without_it_on_the_same_k_points": {"sizes_of_spin_moments_μB": {"V": {"from": 0.01, "to": 0.69}, "W": 0.15, "Fe": 1.78}, "net_spin_moment_μB_per_formula_unit": 2.83}, "list_of_orders": [{"order": "the ground state's order (spins opposed in all of the Fe–V4 pairs at 2.59 Å)", "energy_meV_per_magnetic_atom": 0}, {"order": "no moments", "energy_meV_per_magnetic_atom": 26}]}, "structure": {"cell": {"a": 5.965, "b": 8.486, "c": 8.391}, "sites": [["V", "2a", 0, 0, 0], ["V", "2b", 0.5, 0, 0], ["V", "4e", 0.25, 0.25, 0], ["V", "4f", 0.25, 0.25, 0.5], ["V", "8n", 0, 0.2504, 0.245], ["V", "8o", 0.2469, 0, 0.2503], ["W", "2c", 0.5, 0, 0.5], ["Fe", "2d", 0, 0, 0.5]], "relaxed_in": "r²SCAN", "starting_structure": "a calculated one from the Alexandria database"}, "ground_state": {"method": "r²SCAN", "program": "dft", "energy_above_hull_meV_per_atom": 17}, "notes_on_the_results": {"notes": ["By their coarse meshes of k-points, the list's energies can be several meV off.", "The polarisation is averaged over about 0.1 eV, and is negative since it favours the minority spin.", "Spins are opposed in all of the Fe–V4 pairs at 2.59 Å and in none of the V4–V4 pairs at 2.98 Å.", "This is the lowest state found from 22 collinear starts. The list's distances and energies, per magnetic atom, are from rougher runs with fewer k-points, on the structure relaxed from parallel spins. Some spins of a parallel start turned over by themselves, so there is no relaxed parallel state to compare with. The atoms that count as magnetic here are 21% of the V and all of the Fe."]}}